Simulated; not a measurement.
{"formula": "YInO3", "space_group": "P6_3cm", "property": "point defect", "of": {"defect": "interstitial H"}, "method": {"name": "r²SCAN supercell at one k-point, searched from several starting structures in PBEsol, corrected for its size, and set against HSE06's band edges, with the energies of the states that are stable or nearly so from a larger supercell of 210 atoms", "program": "VASP 6.6.1, with our DFT code for the band edges and the permittivity, and pydefect 0.10.1 for the correction", "known_error": "Hydrogen's levels were 0.07 eV from measured ones on average in eight semiconductors, though in wide gaps it came out deep where a shallow state is also seen; formation energies were 0.5 eV off for Schottky and Frenkel pairs, nearly all in halides, and a like calculation of neutral oxygen vacancies was 0.8 eV off; those tests had no larger supercell."}, "notes": ["Charges from +1 to −1 were calculated, in a supercell of 90 atoms whose images lie 10.9 Å apart. There, at one mean-value k-point, away from Γ, VASP relaxed 21 defect structures with PBEsol, and then, with r²SCAN, the best at each charge that the defect held. A relaxation stops, often at its first step in the second functional, once it is predicted to gain under 4 meV more in the first or 8 meV in the second, and that gain is counted. One that runs out of steps may have up to 50 meV left. The size correction (after Kumagai and Oba) uses a static permittivity of 12.5 to 12.7 by axis.", "Only its likeliest places were calculated, so a lower one may have been missed. Only the nearest neighbours are listed, so longer bonds may be left out. HSE06 often makes so wide a gap too narrow, by a few tenths of an eV or, in the widest, by over 2 eV, so levels may lie further from one edge or both than is given, and one just inside the true gap may be missed. The edges' error also passes into the formation energies of charged states, and of those with a shallow or localised carrier.", "The remaining notes are on the crystal's structure and ground state.", "The gap in r²SCAN is typically 20 to 30% too narrow, by our tests."], "caution": "The crystal's structure or ground state is in some doubt; see the notes after the results.", "values": {"host_band_gap_eV": 3.57, "stable_charges": [1, -1], "transition_levels": [{"charges": "+1/-1", "above_valence_band_eV": 3.29, "below_conduction_band_eV": 0.27}], "formation_energy_with_fermi_level_at_valence_band_top_eV": {"+1": -1.74, "-1": 4.85}, "formation_energy_with_fermi_level_in_mid_gap_eV": 0.05, "growth_for_these_energies": {"favours_the_defect": "most", "chemical_potentials_from_elements_at_0_K_eV": {"H": -0.71}, "in_equilibrium_with": ["H₂ gas at 1000 K and 1 bar"]}}, "structure": {"cell": {"a": 6.288, "c": 12.27}, "sites": [["Y", "2a", 0, 0, 0], ["Y", "4b", "1/3", "2/3", 0.0356], ["In", "6c", 0.3334, 0, 0.2702], ["O", "2a", 0, 0, 0.3022], ["O", "4b", "1/3", "2/3", 0.2422], ["O", "6c", 0.3059, 0, 0.0991], ["O", "6c", 0.3622, 0, 0.4397]], "relaxed_in": "r²SCAN", "starting_structure": "a measured one from the Crystallography Open Database"}, "ground_state": {"method": "r²SCAN", "program": "our DFT code", "energy_above_hull_meV_per_atom": 4, "magnetic_order": "none"}, "notes_on_the_results": {"notes": ["Aligned by the mean electrostatic potential, HSE06's valence-band top lies 0.69 eV below r²SCAN's, and its conduction-band bottom 0.24 eV above r²SCAN's, whose gap is 2.64 eV with the supercell's settings. Unless it is said below, a deep level stays put while those edges move, so its depth changes by that edge's shift.", "With r²SCAN, VASP also relaxed the states that are stable or nearly so in a larger supercell, of 210 atoms whose images lie 13.8 Å apart, and corrected them likewise. That changed their energies by −0.02 eV at +1 and −0.07 eV at −1. The results include those changes, while the structures and any other state's energy are the first cell's. Counting from the valence-band top, the first cell alone gave (+1/−1) at 3.32 eV.", "The level (+1/−1) takes more than one electron at once (negative U), and there the charge 0 lies 0.24 eV higher by a hydrogen-like estimate.", "At a charge of +1, it has 1 O at 0.98 Å. At a charge of −1, it has 3 In at 1.98 Å and 3 O at 2.29 to 2.35 Å.", "H₂ is taken as no richer than at 1000 K and 1 bar, and all else is at 0 K. Steam and hydrogen's other gaseous compounds are counted only as solids at 0 K, so in a crystal that hydrogen reduces easily the true formation energy is higher. With the Fermi level less than 1.74 eV above the valence-band top its energy is below zero, so it would form until it had pushed the Fermi level back.", "The remaining notes are on the crystal's structure and ground state.", "Learned potentials relaxed some other structures of this formula and put them higher, and DFT didn't calculate them, so one may still be lower."]}, "run_times": {"this_property": ["Our DFT code, r²SCAN single point (30 atoms, 32 k-points): 22 s on 4 vCPUs (Intel Xeon 6975P-C).", "Our DFT code, HSE06 single point with band energies (30 atoms, 32 k-points, bands at 3 k-points): 97 s on 16 vCPUs (AMD EPYC).", "Our DFT code, r²SCAN single point with band energies (30 atoms, 75 k-points, bands at 4 k-points): 42 s on 4 vCPUs (Intel Xeon Platinum 8488C).", "Our DFT code, r²SCAN DFPT Γ-point phonons, permittivity and Born charges with their ground state (30 atoms, 75 k-points, further k-points of its own for the field's response): 14 min on 4 vCPUs (Intel Xeon Platinum 8375C).", "pydefect, finite-size charge corrections, 25 runs: 2 to 5 s each on 4 vCPUs, summing to 65 s.", "Its runs, timed or not, include those on the perfect crystal, and any on an element, but not those behind its hull of competing phases."]}}